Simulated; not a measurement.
{"formula": "Sn3Bi", "space_group": "Immm", "property": "orbital make-up of the electronic states", "method": {"name": "r²SCAN+rVV10, with Löwdin's projections of the states", "program": "our DFT code", "known_error": "In our tests on 61 crystals, our DFT code and VASP agreed within 0.05 eV on a centre and 1 point on a share nine times in ten, but another choice of orbitals often changes a share by 10 to 60% of itself, and typically moves a centre by 0.1 eV, or by 0.3 for an early metal's d and 0.7 for a metal's p."}, "notes": ["Our DFT code projects the states on free atoms' orbitals, made orthogonal by Löwdin's method, and our own script averages over energy, so counts and shares are approximate.", "A shell's centre is the mean energy of the middle 80% of its filled states, over all its element's atoms, and its marks are the means around their 10% and 90% points. Its count includes its share of the bonds, so a formally empty shell has one too.", "Energies are from the Fermi level, and states are counted down to −17 eV. A shell may have gaps between its marks, so its centre is a mean and needn't be a level. Weight in a distant band can pull a mark far out, and the centre too.", "Densities of states are of both spins, and are converged to about 5%, except beside narrow peaks and in dips. Those at the Fermi level are averaged over about 0.1 eV, so beside a steep edge they take in its tail.", "The rest of the states lies in shells that aren't named, such as most elements' outer s, or in no orbital, as between the atoms.", "These states are calculated without spin–orbit coupling, which would split Bi 6p and Sn 5p."], "values": {"filled_shells": {"Sn 5s": {"electrons_per_atom": 1.6, "centre_eV": -6.87, "lower_mark_eV": -9.8, "upper_mark_eV": -2.3}, "Sn 5p": {"electrons_per_atom": 2.4, "centre_eV": -3.19, "lower_mark_eV": -8.6, "upper_mark_eV": -0.6}, "Bi 6s": {"electrons_per_atom": 1.8, "centre_eV": -10.95, "lower_mark_eV": -12.7, "upper_mark_eV": -5.1}, "Bi 6p": {"electrons_per_atom": 3.1, "centre_eV": -3.06, "lower_mark_eV": -7.7, "upper_mark_eV": -0.7}}, "states_at_the_fermi_level_per_eV_per_atom": 0.47, "mean_states_per_eV_per_atom_in_ranges_from_the_fermi_level": {"−1.5 to 0 eV": 0.5, "−0.3 to 0 eV": 0.48, "0 to 0.3 eV": 0.48, "0 to 1.5 eV": 0.5}, "shares_at_the_fermi_level_percent": {"Sn 5p": 58, "Bi 6p": 23, "Sn 5s": 14, "Bi 6s": 2, "the rest": 3}, "states_at_the_fermi_level_per_eV_per_atom_of_its_element": {"Sn 5s": 0.085, "Sn 5p": 0.37, "Bi 6s": 0.043, "Bi 6p": 0.43}}, "structure": {"cell": {"a": 3.27, "b": 5.669, "c": 12.356}, "sites": [["Sn", "2a", 0, 0, 0], ["Sn", "4i", 0, 0, 0.2448], ["Bi", "2c", 0.5, 0.5, 0]], "relaxed_in": "r²SCAN+rVV10", "starting_structure": "a calculated one from the Alexandria database"}, "ground_state": {"method": "r²SCAN+rVV10", "program": "our DFT code", "energy_above_hull_meV_per_atom": 98, "magnetic_order": "none"}, "notes_on_the_results": {"notes": ["Within 1.5 eV of the Fermi level the density of states, per eV and atom and averaged over about 0.1 eV, is highest (0.58) at the lower end of that range. Within 1.5 eV of the Fermi level it is lowest (0.47) at the Fermi level.", "The remaining notes are on the crystal's structure and ground state.", "The crystal's relaxation began in space group Imm2 with 4 atoms in the primitive cell, and ended within 0.03 Å of the higher symmetry of space group Immm."]}, "run_times": {"this_property": ["Our DFT code, r²SCAN+rVV10 single point with density of states (4 atoms, 11×11×11 k-mesh, 21×21×21 k-mesh for the density of states): 35 s on 16 vCPUs (AMD EPYC)."]}}